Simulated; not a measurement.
{"formula": "Ca2Zn2In3", "space_group": "Cmcm", "property": "optical response and colour of a metal", "method": {"name": "r²SCAN", "program": "dft", "known_error": "In our tests on 21 metals, its reflectance near 633 nm missed the measured one by 4 percentage points in the median, but by 19 to 28 in copper, TiN and AuAl₂, and in an earlier test by 38 in VN."}, "notes": ["The spectrum is that of independent particles, without local fields or spin–orbit coupling. The free electrons' damping isn't calculated, but taken as 0.1 eV. The transitions between bands are smeared by 0.1 eV, and their lifetimes, which would smooth peaks and dips, are left out.", "A reflectance is a flat surface's at normal incidence, and the colour is that of its mirror reflection in daylight. They and ε are means over polarisations. The film is free-standing and has that mean ε, and the sunlight is AM1.5G. The sphere is far smaller than the wavelength, and a value for a range is a mean over photon energy.", "The lowest plasmon is taken as the first energy at which ε₁ rises through zero with an ε₂ under 2, or under 5 if that zero is sharp. The strongest peak of energy loss can lie far higher. Over 8 eV ε₁ often grazes zero, so the plasmon can be many eV wide, and another zero could have counted. Its energy hasn't been tested against measurement."], "structure": {"cell": {"a": 4.563, "b": 20.145, "c": 7.525}, "sites": [["Ca", "4c", 0, 0.0529, 0.25], ["Ca", "4c", 0, 0.8374, 0.25], ["Zn", "8f", 0, 0.313, 0.5693], ["In", "4c", 0, 0.2244, 0.25], ["In", "8f", 0, 0.4353, 0.0658]], "relaxed_in": "r²SCAN", "starting_structure": "a calculated one from the Alexandria database"}, "values": {"unscreened_plasma_energy_of_free_electrons_eV": 3.81, "least_unscreened_plasma_energy_over_polarisations_eV": 2.82, "polarisation_of_plasmon_and_onset": "along a", "lowest_plasmon_eV": 11.33, "interband_onset_eV": null, "reflectance_percent": {"450 nm": 65, "550 nm": 61, "633 nm": 57, "650 nm": 57}, "permittivity_at_633_nm": {"ε1": 0.0, "ε2": 23}, "interband_ε2": {"0.5 eV": 76, "0.75 eV": 45, "1 eV": 25, "1.25 eV": 20, "1.5 eV": 25, "2 eV": 24, "3 eV": 10, "5 eV": 4.9}, "plasmonic_quality_−ε1/ε2_at_633_nm": 0.0, "colour_CIELAB": {"L*": 82, "a*": -1, "b*": -4, "C*": 4}, "sunlight_absorbed_by_an_opaque_piece_percent": 38, "daylight_through_a_10_nm_film_percent": 18, "width_of_hyperbolic_range_eV": 0.0, "absorption_of_a_small_sphere_in_water_um2_per_um3": {"400 to 700 nm": 14, "700 to 1350 nm": 6.1}, "mean_interband_ε2_from_800_to_2500_nm": 34}, "ground_state": {"method": "r²SCAN", "program": "dft", "energy_above_hull_meV_per_atom": 115, "magnetic_order": "none"}, "notes_on_the_results": {"notes": ["The free electrons' plasma energy is 3.81 eV (4.7 along a, 3.7 along b and 2.8 along c). The plasmon is given for light polarised along a, where the crystal conducts best. That polarisation's ε₁ first rises through zero at 1.29 eV, but with an ε₂ of 11 that is too damped to count as a plasmon. The lowest zero that is sharp, or has little loss, is the plasmon at 11.33 eV.", "For light polarised along a, the ε₂ of the transitions between bands is already over 1 at 0.3 eV, the lowest energy that is looked at, so no onset is given. A clear window, in which it stays under 1 just above the plasmon, is looked for only where the plasmon lies under 5 eV.", "At 633 nm, by axis, ε is 7.7 + 23i along a, −7.9 + 20i along b and 0.24 + 27i along c. Depending on the polarisation, it reflects 52% along a, 62% along b and 58% along c, a contrast of 11 points by the unrounded values.", "Between 0.5 and 5 eV, a small sphere of it in water absorbs with its most prominent peak at 1.24 eV, where its cross-section for each volume is 7.4 μm² per μm³ and ε is −2.0 + 10i for the polarisation that absorbs most. By 5 eV that cross-section has risen further, to 108. The sphere's plasmon needs ε₁ near −3.5 and a small ε₂.", "From 1.18 eV to 2.13 eV, ε₁ is negative for one polarisation and positive for another, and that is the widest of several such stretches. But to count as hyperbolic it has to be larger in size than ε₂ in both, and no such range is 0.05 eV wide. Within that stretch it comes nearest at 1.93 eV, where ε is 7.9 + 21i along a, −7.9 + 21i along b and 0.70 + 27i along c."]}, "run_times": {"this_property": ["r²SCAN single point with independent-particle optics (14 atoms, 200 k-points, 100-point k-mesh for the optics, 201 bands, k·p interpolation between the k-points): 3.3 min on 4 vCPUs (Intel Xeon)."]}}